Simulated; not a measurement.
{"formula": "Rb2ZrF6", "space_group": "P-3m1", "property": "a calculation that gave no result", "of": "relaxed structure and ground state", "method": {"name": "AM05", "program": "VASP 6.6.1", "in_general": "The crystal is relaxed with density functional theory in VASP, a plane-wave PAW code, using AM05, a GGA functional, with spin. DFT starts from a learned potential's guess (PET-MAD or PET-OMat) where that lies near the starting structure, and from the starting structure too where the guess goes far. A few collinear magnetic orders are tried wherever a moment survives, and the relaxation keeps the starting symmetry unless such an order lowers it. All this is at 0 K, for perfectly ordered crystals, without zero-point energy, spin–orbit coupling, a Hubbard U or long-range dispersion forces. VASP gives the energies, forces and stresses, and our own optimiser moves the atoms and the cell, with the stress corrected for the finite cutoff."}, "notes": ["Its times may leave out other runs that it had begun."], "structure": {"relaxed_in": null, "starting_structure": "a measured one from the Crystallography Open Database", "before_relaxation": {"space_group": "P-3m1", "cell": {"a": 6.16, "c": 4.82}, "sites": [["Rb", "2d", "1/3", "2/3", 0.309], ["Zr", "1a", 0, 0, 0], ["F", "6i", 0.167, 0.833, 0.794]]}}, "notes_on_the_results": {"notes": ["The electrons did not reach self-consistency."]}, "run_times": {"this_calculation": ["VASP, AM05 single point, with its SCF unconverged, 2 runs (9 atoms, 36 k-points, spin-polarised, light settings): 4.3 to 5.3 min each on 16 vCPUs.", "VASP, check of an input that wasn't run, unfinished: 3 s on 16 vCPUs (AMD EPYC).", "Together these used 2.6 vCPU-hours."]}}